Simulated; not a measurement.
{"formula": "ScRhGaAl4", "space_group": "P4/mmm", "property": "orbital make-up of the electronic states", "method": {"name": "r²SCAN, with Löwdin's projections of the states", "program": "our DFT code", "known_error": "In our tests on 61 crystals, our DFT code and VASP agreed within 0.05 eV on a centre and 1 point on a share nine times in ten, but another choice of orbitals often changes a share by 10 to 60% of itself, and typically moves a centre by 0.1 eV, or by 0.3 for an early metal's d and 0.7 for a metal's p."}, "notes": ["Our DFT code projects the states on free atoms' orbitals, made orthogonal by Löwdin's method, and our own script averages over energy, so counts and shares are approximate.", "A shell's centre is the mean energy of the middle 80% of its filled states, over all its element's atoms, and its marks are the means around their 10% and 90% points. Its count includes its share of the bonds, so a formally empty shell has one too.", "Energies are from the Fermi level, and states are counted down to −12 eV, or −17 for Sc 3d, Ga 4s, Ga 4p and Al 3p. A shell may have gaps between its marks, so its centre is a mean and needn't be a level. Weight in a distant band can pull a mark far out, and the centre too.", "Densities of states are of both spins, and are converged to about 5%, except beside narrow peaks and in dips. Those at the Fermi level are averaged over about 0.1 eV, so beside a steep edge they take in its tail.", "The rest of the states lies in shells that aren't named, such as most elements' outer s, or in no orbital, as between the atoms. Most metals' empty p shells aren't projected on, so their neighbours' counts and shares take in part of that weight.", "The d shell of Sc is wide enough to take in part of the neighbours' states, so its weight in the filled states and at the Fermi level can be too high."], "structure": {"cell": {"a": 4.186, "c": 6.688}, "sites": [["Sc", "1a", 0, 0, 0], ["Rh", "1b", 0, 0, 0.5], ["Ga", "1c", 0.5, 0.5, 0], ["Al", "4i", 0, 0.5, 0.2972]], "relaxed_in": "r²SCAN", "starting_structure": "a calculated one from the Open Quantum Materials Database"}, "values": {"filled_shells": {"Sc 3d": {"electrons_per_atom": 2.2, "centre_eV": -2.22, "lower_mark_eV": -5.8, "upper_mark_eV": -0.4}, "Rh 4d": {"electrons_per_atom": 8.5, "centre_eV": -3.74, "lower_mark_eV": -5.4, "upper_mark_eV": -1.9}, "Ga 4s": {"electrons_per_atom": 1.0, "centre_eV": -6.92, "lower_mark_eV": -9.6, "upper_mark_eV": -3.6}, "Ga 4p": {"electrons_per_atom": 2.4, "centre_eV": -3.49, "lower_mark_eV": -7.3, "upper_mark_eV": -1.2}, "Al 3p": {"electrons_per_atom": 2.0, "centre_eV": -3.86, "lower_mark_eV": -7.9, "upper_mark_eV": -0.9}}, "states_at_the_fermi_level_per_eV_per_atom": 0.28, "mean_states_per_eV_per_atom_in_ranges_from_the_fermi_level": {"−1.5 to 0 eV": 0.32, "−0.3 to 0 eV": 0.29, "0 to 0.3 eV": 0.25, "0 to 1.5 eV": 0.35}, "shares_at_the_fermi_level_percent": {"Al 3p": 39, "Sc 3d": 29, "Rh 4d": 13, "Ga 4p": 8, "the rest": 10}, "states_at_the_fermi_level_per_eV_per_atom_of_its_element": {"Sc 3d": 0.58, "Rh 4d": 0.25, "Ga 4s": 0.008, "Ga 4p": 0.16, "Al 3p": 0.19}}, "ground_state": {"method": "r²SCAN", "program": "our DFT code", "energy_above_hull_meV_per_atom": 0, "magnetic_order": "none"}, "notes_on_the_results": {"notes": ["Within 1.5 eV of the Fermi level the density of states, per eV and atom and averaged over about 0.1 eV, is highest (0.54) at the upper end of that range. Within 1.5 eV of the Fermi level it is lowest (0.24) at +0.25 eV."]}, "run_times": {"this_property": ["Our DFT code, r²SCAN single point with density of states (7 atoms, 486 k-points, 2,560-point k-mesh for the density of states): 25 s on 4 vCPUs (AMD EPYC)."]}}